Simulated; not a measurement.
{"formula": "MgTiMo(PO4)3", "space_group": "R3c", "property": "effective masses", "method": {"name": "r²SCAN+U without spin–orbit coupling or phonons, as the bare bands' conductivity masses, averaged over each edge's carriers at 300 K", "program": "The DFT code and BoltzTraP2 26.3.1"}, "notes": ["A carrier's mass is the harmonic mean over directions.", "The distance to the next band is the least at one k-point, among the states within 0.1 eV of the edge.", "A density-of-states mass is that of one band with both spins which would hold as many carriers.", "The moments are held in their order, which a real crystal may have lost at 300 K. Another order, even of nearly the same energy, can halve or double a heavy mass.", "Values are capped at 50 mₑ. A heavier mass is only rough, and the interpolation's noise can make it far too light.", "These masses can depend strongly on the U, and with the same U two codes differed by a quarter in one of our tests. Real carriers in such a crystal may hop as small polarons, which are left out.", "Coordinates of k are in the reciprocal axes of the conventional cell.", "The remaining notes are on the crystal's structure and ground state.", "The gap in r²SCAN+U may be too narrow, but a U on Mo or W can also open a gap in a crystal that is really a metal.", "r²SCAN+U can choose the wrong magnetic order, or give one to a crystal that really has none."], "caution": "Some of these results are doubtful; see the notes after them.", "structure": {"cell": {"a": 8.663, "c": 20.751}, "sites": [["Mg", "6a", 0, 0, -0.0015], ["Ti", "6a", 0, 0, 0.1441], ["Mo", "6a", 0, 0, 0.3573], ["P", "18b", 0.0084, 0.3013, 0.2489], ["O", "18b", 0.0111, 0.1877, 0.9246], ["O", "18b", 0.0246, 0.2152, 0.3088], ["O", "18b", 0.1434, 0.4782, 0.8555], ["O", "18b", 0.1736, 0.4886, 0.2389]], "relaxed_in": "r²SCAN+U (U = 1.4 eV on Ti and 2.7 eV on Mo)", "starting_structure": "a calculated one from the Materials Project"}, "values": {"electron_mass_mₑ": "over 50", "electron_masses_by_direction_mₑ": {"in the ab plane": "over 50", "along c": "over 50"}, "electron_density_of_states_mass_mₑ": 23, "effective_density_of_conduction_states_at_300_K_per_cm3": 2.8e+21, "conduction_bottom_at": "zone-boundary point k = (0, 0.5, 1)", "distance_to_the_next_conduction_band_of_its_spin_eV": 0.0, "distance_to_the_conduction_bottom_of_the_other_spin_eV": 0.05, "hole_mass_mₑ": 6.8, "hole_masses_by_direction_mₑ": {"in the ab plane": 6.4, "along c": 7.8}, "hole_density_of_states_mass_mₑ": 7.0, "effective_density_of_valence_states_at_300_K_per_cm3": 4.7e+20, "valence_top_at": "zone-boundary point k = (0, 0.5, 1)", "distance_to_the_next_valence_band_of_its_spin_eV": 0.0, "distance_to_the_valence_top_of_the_other_spin_eV": 1.89}, "ground_state": {"method": "r²SCAN+U", "program": "dft", "energy_above_hull_meV_per_atom": 34, "magnetic_order": "ferromagnetic", "kind_of_order_is_decided_in_this_method": false}, "notes_on_the_results": {"notes": ["Electrons, whose edge lies at the zone-boundary point k = (0, 0.5, 1): 73 mₑ in the ab plane and 63 along c, with a harmonic mean of 69. Their density-of-states mass, that of one band with both spins which would hold as many carriers as all their valleys do, is 23.0 mₑ. At the edge's own wavevector, the next band of its spin lies 0.03 eV higher. Among the states within 0.1 eV of the edge, that vertical distance falls to zero. The other spin's edge lies about 0.05 eV higher.", "The remaining notes are on the crystal's structure and ground state.", "The magnetic order is undecided, since the lowest states are too close to rank with confidence.", "The gap depends on the order: in r²SCAN+U and on the same k-points, another state, with opposed spins and no net moment, has a gap that is 0.17 eV wider."], "on_the_method": {"known_error": "We have no test on magnets or on bands as narrow as its electrons' and holes', whose masses depend strongly on the functional and the U, and whose real carriers often hop as small polarons."}}, "run_times": {"this_property": ["r²SCAN+U single point with band energies, 6 runs (36 atoms, 108 k-points, spin-polarised): from 26 s (bands at 1 k-point) to 5.1 min (bands at 320 k-points) on 16 vCPUs (AMD EPYC), summing to 15 min.", "BoltzTraP2, band interpolation and Boltzmann transport (36 atoms, 16 bands, 176 irreducible k-points): 6 s on 4 vCPUs (AMD EPYC).", "Together these used 3.9 vCPU-hours."]}}